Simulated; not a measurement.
{"material": "amorphous Ta₅₃Si₂₅Hf₂₂ oxide", "family": "optical oxide films and glasses", "design": {"base": "Ta", "second": "Si", "second_percent": 25, "third": "Hf", "third_percent": 22, "fourth": null, "fourth_percent": 0}, "nominal_atomic_percent": {"Hf": 6.74, "O": 69.37, "Si": 7.66, "Ta": 16.23}, "method": "One cell of this glass, which learned potentials quenched from the melt and DFT then relaxed. One cell's values scatter about the glass's. Springs kept the hot anions from pairing. So fast a quench leaves more disorder than a real glass has, and the composition may really crystallise or unmix. VASP then calculated the cells in r²SCAN+rVV10 at one k-point, without spin. A cell counts as relaxed if no force is over 0.15 eV/Å. A learned potential proposes how the ions follow a strain or a field, and directions in which it slides are pinned. That can leave one cell's modulus a fifth too high. The moduli are Voigt's averages, an upper bound. Neighbours are counted within 1.32 times the cation's usual distance to its three nearest anions, and their means are over the cations. The mean bond length averages each kind of bond's median. The formation energy is from the elements' crystals and molecules, whose runs had their own cutoff and k-meshes, with no correction. The electrons' responses are plain r²SCAN's. The spectrum is of independent electrons on a finer mesh, with the empty bands raised by HSE06's shift. Tauc's line is fitted where α is 30,000 to 200,000 per cm, and no gap is given where it ends well below the cells' lowest transitions. The index is at 633 nm, from ε∞ in a finite field, with that spectrum's dispersion.", "check_against_measurements": {"summary": "Against measurements on dense films and bulk glasses of oxides and oxynitrides, this method's mean error, and its root-mean-square error in a change, were: density 1% low and 5% (45 cases); Young's modulus 18% low and 21% (29 cases); index 1% high and 3% (34 cases); dielectric constant κ 3% low and 37% (76 cases); Tauc gap 13% low and 23% (31 cases, and 1 with no value). Over amorphous materials of all sorts, they were 1% high and 2% for 50 bond lengths, and 1% high and 13% for 53 coordination numbers. No formation energy or thermal conductivity was compared.", "properties": {"density": {"bar": "met", "least_change_taken_as_resolved": "12%"}, "Young's modulus": {"bar": "missed, with an error in a change of 21% (23% among films), against a bar of 11% and 64% for predicting no change", "least_change_taken_as_resolved": "26%"}, "refractive index": {"bar": "missed, with an error in a change of 4.1% among films, against a bar of 3.5% and 19% for predicting no change", "least_change_taken_as_resolved": "7%"}, "dielectric constant κ": {"bar": "missed, with an error in a change of 37% (45% among films), against a bar of 15% and 90% for predicting no change", "least_change_taken_as_resolved": "57%"}, "Tauc gap": {"bar": "missed, with an error in a change of 23%, against a bar of 9% and 39% for predicting no change", "least_change_taken_as_resolved": "26%"}, "mean bond length": {"bar": "missed, with an error in a change of 2.7% among films, against a bar of 2% and 22% for predicting no change", "least_change_taken_as_resolved": "4%"}, "mean coordination number": {"bar": "missed, with an error in a change of 13% (15% among films), against a bar of 10% and 69% for predicting no change", "least_change_taken_as_resolved": "17%"}}}, "atoms_in_the_cell": {"Hf": 6, "O": 68, "Si": 8, "Ta": 16}, "density_g_per_cm3": 6.183, "youngs_modulus_gpa": 75.885, "mean_coordination": 5.067, "mean_bond_length_angstrom": 1.895, "formation_energy_ev_per_atom": -3.115, "bulk_modulus_gpa": 53.164, "shear_modulus_gpa": 30.063, "failures": [], "structure_from_the_learned_potential": {"cubic_cell_side_angstrom": 11.305, "positions_angstrom": {"Hf": [[1.12, 2.179, 2.738], [10.935, 9.891, 3.119], [8.823, 0.878, 10.542], [9.023, 5.607, 10.935], [0.98, 11.268, 0.441], [3.008, 2.343, 10.611]], "O": [[3.124, 0.292, 0.011], [6.592, 9.178, 1.86], [5.715, 10.471, 7.268], [5.934, 4.294, 2.466], [11.264, 3.975, 7.494], [7.695, 2.315, 11.202], [11.071, 2.059, 4.209], [5.776, 2.929, 6.711], [2.731, 3.222, 3.431], [1.378, 1.832, 9.282], [8.067, 10.939, 0.852], [0.374, 6.43, 7.055], [7.577, 4.669, 0.689], [10.679, 0.185, 10.732], [4.775, 2.672, 0.363], [4.781, 4.69, 4.946], [10.845, 1.263, 6.781], [3.244, 9.747, 5.054], [8.412, 4.877, 3.38], [5.552, 6.87, 1.602], [7.209, 7.085, 3.816], [7.635, 0.092, 9.193], [8.22, 7.001, 1.067], [1.011, 8.514, 3.85], [9.545, 10.109, 7.518], [10.552, 4.3, 10.688], [5.624, 7.733, 6.034], [2.841, 6.168, 3.617], [2.456, 0.58, 3.131], [5.393, 11.019, 3.099], [4.319, 1.264, 5.276], [10.538, 10.55, 5.056], [0.672, 9.353, 1.383], [2.203, 4.162, 10.814], [9.834, 5.257, 5.622], [2.002, 9.551, 10.636], [8.742, 0.477, 3.651], [7.422, 8.805, 10.298], [1.054, 4.769, 5.163], [6.804, 1.512, 2.276], [7.574, 8.535, 7.593], [3.395, 0.355, 7.494], [9.342, 8.302, 5.62], [3.409, 8.952, 7.695], [1.763, 6.691, 0.494], [8.096, 0.616, 6.316], [0.561, 4.094, 2.01], [2.904, 3.391, 6.373], [0.531, 9.05, 6.744], [5.187, 5.354, 7.371], [2.926, 6.576, 8.458], [8.188, 6.488, 9.365], [4.074, 8.545, 2.965], [2.845, 7.18, 6.008], [0.036, 0.324, 2.249], [4.35, 9.12, 0.493], [10.006, 8.787, 11.125], [7.178, 9.769, 4.574], [8.739, 2.923, 5.202], [0.63, 7.85, 9.334], [7.281, 5.009, 5.796], [4.478, 10.328, 9.533], [4.048, 2.53, 8.922], [9.602, 2.154, 9.173], [9.162, 9.327, 2.483], [1.432, 1.917, 0.763], [10.703, 6.508, 0.378], [5.662, 7.487, 8.939]], "Si": [[8.585, 4.509, 4.936], [5.12, 8.426, 1.732], [10.337, 9.446, 6.284], [5.808, 4.459, 6.175], [7.259, 7.789, 9.038], [3.545, 10.101, 10.812], [11.279, 5.073, 6.296], [4.222, 10.354, 7.931]], "Ta": [[4.501, 7.094, 7.513], [0.617, 8.057, 11.233], [3.86, 11.249, 4.128], [4.057, 2.156, 7.09], [9.662, 1.282, 5.164], [11.188, 2.284, 8.286], [7.382, 8.133, 5.319], [7.648, 10.64, 7.542], [7.298, 10.97, 2.736], [2.887, 4.552, 4.64], [1.547, 7.713, 7.697], [8.386, 8.912, 0.662], [6.414, 2.935, 1.138], [0.764, 4.929, 0.4], [2.734, 7.994, 4.25], [7.031, 5.812, 2.295]]}}, "structure_relaxed_by_dft": {"cubic_cell_side_angstrom": 11.234, "positions_angstrom": {"Hf": [[1.245, 2.128, 2.73], [10.872, 9.871, 3.072], [8.609, 0.921, 10.259], [8.973, 5.558, 10.911], [0.886, 0.034, 0.325], [2.956, 2.379, 10.491]], "O": [[3.055, 0.338, 11.161], [6.526, 9.266, 1.832], [5.554, 10.393, 7.124], [5.835, 4.341, 2.442], [11.224, 3.926, 7.325], [7.483, 2.355, 10.964], [11.201, 1.939, 4.26], [5.724, 2.789, 6.555], [2.853, 3.198, 3.395], [1.314, 1.83, 9.261], [8.018, 10.937, 0.695], [0.36, 6.413, 6.969], [7.465, 4.696, 0.675], [10.493, 0.288, 10.56], [4.65, 2.75, 0.357], [4.81, 4.755, 4.975], [10.816, 1.17, 6.806], [3.11, 9.675, 5.154], [8.336, 4.872, 3.305], [5.435, 6.947, 1.685], [7.166, 7.102, 3.834], [7.488, 11.221, 8.963], [8.147, 7.004, 1.092], [0.973, 8.434, 3.82], [9.408, 10.018, 7.395], [10.49, 4.251, 10.671], [5.594, 7.499, 6.069], [2.968, 6.208, 3.491], [2.592, 0.463, 2.948], [5.709, 10.964, 3.512], [4.084, 1.15, 5.215], [10.475, 10.418, 5.02], [0.665, 9.35, 1.348], [2.177, 4.203, 10.718], [9.808, 5.267, 5.489], [1.929, 9.514, 10.497], [8.774, 0.48, 3.616], [7.288, 8.75, 10.27], [1.099, 4.805, 5.031], [6.773, 1.575, 2.156], [7.52, 8.356, 7.606], [3.233, 0.309, 7.486], [9.435, 8.044, 5.67], [3.355, 8.785, 7.697], [1.762, 6.666, 0.589], [8.075, 0.773, 6.264], [0.626, 4.057, 2.095], [2.914, 3.413, 6.295], [0.576, 9.034, 6.789], [5.282, 5.171, 7.477], [2.86, 6.362, 8.38], [8.113, 6.41, 9.364], [4.078, 8.808, 3.056], [2.83, 7.045, 5.956], [0.052, 0.365, 2.194], [4.231, 9.132, 0.536], [9.937, 8.735, 11.021], [7.322, 9.639, 5.237], [8.832, 2.905, 5.048], [0.615, 7.668, 9.317], [7.301, 4.921, 5.781], [4.443, 10.213, 9.448], [4.026, 2.497, 8.823], [9.403, 2.276, 8.987], [9.054, 9.382, 2.453], [1.412, 1.946, 0.735], [10.625, 6.463, 0.472], [5.563, 7.363, 8.984]], "Si": [[8.577, 4.473, 4.84], [5.059, 8.511, 1.769], [10.303, 9.313, 6.264], [5.822, 4.363, 6.178], [7.159, 7.694, 9.05], [3.472, 10.068, 10.706], [0.009, 5.071, 6.172], [4.111, 10.244, 7.854]], "Ta": [[4.485, 6.883, 7.526], [0.611, 7.999, 11.191], [3.887, 11.003, 4.065], [3.979, 2.084, 6.991], [9.709, 1.242, 5.169], [11.073, 2.303, 8.24], [7.455, 7.872, 5.528], [7.519, 10.548, 7.229], [7.356, 11.054, 2.598], [2.942, 4.589, 4.559], [1.557, 7.638, 7.688], [8.32, 8.902, 0.63], [6.311, 3.028, 1.053], [0.773, 4.899, 0.477], [2.699, 7.957, 4.264], [6.938, 5.874, 2.317]]}}, "run_times": ["melt and quench on the learned potential PET-MAD-S 1.6 (with VASP's single points, to correct its pressure), 6 runs (98 to 101 atoms): 5,928 to 7,051 s each on 4 vCPUs (AMD EPYC).", "r²SCAN+rVV10 relaxation in VASP, 6 runs (98 to 101 atoms): 376 to 1,154 s each on 16 vCPUs (AMD EPYC, Intel Xeon).", "r²SCAN response to a field in VASP, 4 runs (98 to 101 atoms): 1,609 to 3,126 s each on 16 vCPUs (AMD EPYC, Intel Xeon).", "r²SCAN response to a field in VASP (again, by damped steps, as the Born charges had missed their sum rule) (101 atoms): 1,996 s on 16 vCPUs (Intel Xeon).", "r²SCAN+rVV10 force constants in VASP, 4 runs (98 to 101 atoms): 703 to 1,153 s each on 16 vCPUs (AMD EPYC, Intel Xeon).", "r²SCAN+rVV10 elastic constants in VASP, 6 runs (98 to 101 atoms): 938 to 1,297 s each on 16 vCPUs (AMD EPYC, Intel Xeon).", "HSE06 levels in VASP, 4 runs (98 to 101 atoms): 173 to 264 s each on 16 vCPUs (AMD EPYC).", "r²SCAN optical spectrum in VASP, 4 runs (98 to 101 atoms): 646 to 1,151 s each on 16 vCPUs (AMD EPYC, Intel Xeon)."]}